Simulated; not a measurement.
{"formula": "Sr8AuN4", "space_group": "R-3m", "property": "surface energy and work function", "of": {"face": "(0 1 -1 2)", "terminations": ["2 Sr, with AuN2 at 0.22 Å beneath it as cut", "2 Sr, with 2 N at 0.23 Å beneath it as cut"]}, "method": {"name": "r²SCAN+rVV10 on a slab", "program": "dft", "known_error": "In our r²SCAN tests, work functions were 0.2 eV too low on average and up to 0.7 (37 faces of 16 crystals), and five elements' mean surface energies within 21% of measurement; compounds' are untested."}, "notes": ["The surface stress is rough: in our test on one face of a metal, it went from 0.8 to 1.9 N/m with the mesh and the thickness.", "The cut breaks 6.2 Sr–N (2.59 to 2.60 Å) and 1.5 Sr–Au (3.14 Å) bonds per nm², for the two new faces together.", "The slab's two sides differ, so its energy and stress are their means, and any pair of numbers is in the order of the terminations.", "The slab is bare and stoichiometric. A learned potential (PET-OMat) chose its cut and starting positions, from which r²SCAN+rVV10 relaxed it, with its middle held. A reconstruction may have been missed, and no other thickness was tried.", "The values leave out spin–orbit coupling."], "caution": "Some of these results are doubtful; see the notes after them.", "values": {"mean_surface_energy_J_per_m2": 0.55, "work_function_eV": [2.24, 2.35], "mean_tensile_surface_stress_averaged_over_directions_N_per_m": 0.8, "outer_atoms_move_out_from_slab_middle_A": [{"Sr": 0.12}, {"Sr": 0.08}]}, "structure": {"cell": {"a": 7.669, "c": 21.478}, "sites": [["Sr", "6c", 0, 0, 0.2295], ["Sr", "18h", 0.1666, 0.8334, 0.5634], ["Au", "3a", 0, 0, 0], ["N", "3b", 0, 0, 0.5], ["N", "9d", 0.5, 0, 0.5]], "relaxed_in": "r²SCAN+rVV10", "starting_structure": "a calculated one from the Alexandria database", "slab": {"atoms": 26, "thickness_A": 11.3, "surface_cell": {"a": 7.67, "b": 8.42, "gamma": 90.0}}}, "ground_state": {"method": "r²SCAN+rVV10", "program": "dft", "energy_above_hull_meV_per_atom": 0, "magnetic_order": "none"}, "notes_on_the_results": {"notes": ["Those differ slightly, which adds to the error of any difference between the runs, and can by itself fail a check."]}, "run_times": {"this_property": ["The learned potential PET-OMat, first guess at the structure, which DFT may not use (13 atoms): 9 s on 4 vCPUs (AMD EPYC).", "The learned potential PET-OMat, screening and relaxations of candidate slabs, 3 runs (at most 112 atoms): from 82 s (1 face) to 7.0 min (13 faces) on 16 vCPUs (AMD EPYC), summing to 10 min.", "r²SCAN+rVV10 relaxation in a fixed cell, 3 runs (cell with vacuum, 5 steps): from 19 s (26 atoms, 25 k-points) to 86 s (52 atoms, 15 k-points) on 16 vCPUs, summing to 2.6 min.", "r²SCAN+rVV10 single point, 7 runs: from 18 s (13 atoms, 640 k-points) to 2.1 min (26 atoms, 400 k-points) on 16 vCPUs, summing to 9.2 min.", "r²SCAN+rVV10 relaxation in a fixed cell (26 atoms, 25 k-points, cell with vacuum, 7 steps): 10 min on 16 vCPUs (Intel Xeon).", "r²SCAN+rVV10 single point (26 atoms, 64 k-points, cell with vacuum): 3.8 min on 16 vCPUs (Intel Xeon).", "Together these used 9.6 vCPU-hours.", "These runs were for 4 cuts of its faces together."]}}